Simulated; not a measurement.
{"formula": "WS2", "space_group": "P6_3/mmc", "property": "a dopant's or impurity's charge states, levels and formation energy", "of": {"defect": "Sc on W's site"}, "series": ["Guests on W's site in WS2 (P6_3/mmc)", "Sc on W's site in different crystals"], "results": {"r²SCAN+rVV10": {"method": {"name": "r²SCAN+rVV10 supercell at one k-point, searched from several starting structures in PBEsol, corrected for its size, and set against HSE06's band edges, with the energies of the states that are stable or nearly so from a larger supercell of 114 atoms at four k-points", "program": "VASP 6.6.1 for the supercells and the alignment of the band edges, and our DFT code for the host's permittivities, gap in HSE06 and competing phases, with our own scripts for the search, the relaxations and the size correction", "known_error": "As it's run here, 23 levels of single acceptors were 0.20 eV from measured ones on average, or 48% of their mean depth, and mostly too deep. It gave no value for 1 more, which may be the harder ones. The tests of the method as it's run here weren't blind: the calculation, and our rules for which values count, were refined after results on those cases had been seen, though nothing was fitted to them. With earlier builds and no larger supercell, a blind test missed our pass mark on 15 acceptors, whose depths were 0.20 eV from measured ones on average (75% of the mean depth), and mostly too large. Formation energies were checked only for 8 interstitial 3d metals in Si, and were 0.43 eV (16%) from measured ones on average, and mostly too low.", "formation_energies": "They are VASP's, all lowered by 0.06 eV, which is our DFT code's difference from it on single points at a charge of −1, each with its own elements. That is because VASP's PAW files here are lighter."}, "values": {"host_band_gap_in_HSE06_eV": 1.58, "stable_charges": [0, -1, -2, -3], "transition_levels": [{"charges": "0/-1", "rests_on": "a hydrogen-like model with r²SCAN's band mass", "above_valence_band_eV": 0.09, "below_conduction_band_eV": 1.49, "kind": "shallow acceptor"}, {"charges": "-1/-2", "above_valence_band_eV": 0.86, "below_conduction_band_eV": 0.72}, {"charges": "-2/-3", "above_valence_band_eV": 1.35, "below_conduction_band_eV": 0.23}], "formation_energy_with_fermi_level_at_valence_band_top_eV": {"0": 2.69, "-1": 2.78, "-2": 3.64, "-3": 4.99}, "formation_energy_with_fermi_level_in_mid_gap_eV": 1.99, "growth_for_these_energies": {"favours_the_defect": "most", "chemical_potentials_from_elements_at_0_K_eV": {"Sc": -5.54, "W": -2.74}, "in_equilibrium_with": ["elemental S", "solid Sc₂S₃ from the Materials Project"]}, "unpaired_electrons": {"-1": 0, "-2": 1, "-3": 0}}, "bader_charges": {"method": "Bader's partition of r²SCAN+rVV10's density in our DFT code, on VASP's structures and spins, in units of e. They are usually much smaller than formal charges.", "by_the_cell's_charge": {"−1": {"guest": 1.64, "atom_that_it_replaces": 1.46, "nearest_neighbours": [{"element": "S", "count": 6, "mean_charge": -0.84, "in_the_perfect_crystal": -0.73}]}, "−2": {"guest": 1.63, "atom_that_it_replaces": 1.46, "nearest_neighbours": [{"element": "S", "count": 6, "mean_charge": -0.87, "in_the_perfect_crystal": -0.73}]}, "−3": {"guest": 1.61, "atom_that_it_replaces": 1.46, "nearest_neighbours": [{"element": "S", "count": 6, "mean_charge": -0.9, "in_the_perfect_crystal": -0.73}]}}}, "second_code": {"method": "Our DFT code repeated the stable states in r²SCAN+rVV10 as single points on VASP's structures and spins, with its own PAW files and its own energies of the elements. It then searched each for a lower electronic state, with the spin free and the atoms held. The structures, the band edges, any change in a larger supercell and any hydrogen-like estimate are taken from the first calculation, so those aren't checked.", "levels_above_valence_band": {"(−1/−2)": {"VASP_eV": 0.86, "dft_eV": 0.84, "difference_as_percent_of_the_gap": -0.9}, "(−2/−3)": {"VASP_eV": 1.35, "dft_eV": 1.33, "difference_as_percent_of_the_gap": -1.1}}, "formation_energy_from_the_elements_in_mid_gap": {"VASP_eV": -0.75, "dft_eV": -0.81, "difference_as_percent": -8.1}, "search_by_charge": {"−1": "It found no state more than 0.05 eV lower.", "−2": "It found no state more than 0.05 eV lower.", "−3": "It found no state more than 0.05 eV lower."}}, "g0w0": {"method": "Our DFT code ran G₀W₀ from r²SCAN, without spin–orbit coupling, on the host's own cell, with a k-mesh of 5×5×2, and on the defect's closed shells, with the supercell's 54 sites and one k-point. A closed shell's quasiparticle gives the level with the atoms held, and our own code corrects that for the cell's size, taking its charge as a point. It also adds the change that treating the layers as dielectric slabs makes to r²SCAN+rVV10's level in that cell. VASP's energy of the relaxation that follows is added where an electron leaves, and subtracted where one arrives. A level that takes several electrons at once is the mean of its steps. These levels weren't converged in the cell's size or checked against measurements, and a d or f level can depend strongly on the functional from which G₀W₀ starts.", "host's_gap_eV": 1.58, "levels": {"(−1/−2)": {"r²SCAN+rVV10's_level_as_percent_of_HSE06's_gap": 54, "G₀W₀'s_level_above_its_valence_band_eV": 0.85, "as_percent_of_its_gap": 53, "steps": [{"from_charge": -1, "to_charge": -2, "G₀W₀'s_level_with_the_atoms_held_eV": 0.82, "r²SCAN+rVV10's_relaxation_energy_eV": 0.03, "change_in_a_larger_supercell_eV": 0.05}]}, "(−2/−3)": {"r²SCAN+rVV10's_level_as_percent_of_HSE06's_gap": 85, "doubt": "Our DFT code warned of this quasiparticle, or it mixes several of r²SCAN's orbitals.", "G₀W₀'s_level_above_its_valence_band_eV": 1.48, "as_percent_of_its_gap": 93, "steps": [{"from_charge": -3, "to_charge": -2, "G₀W₀'s_level_with_the_atoms_held_eV": 1.44, "r²SCAN+rVV10's_relaxation_energy_eV": 0.01, "change_in_a_larger_supercell_eV": 0.02}]}}}}, "HSE06": {"method": {"name": "HSE06 supercell at one k-point, with the atoms relaxed from where r²SCAN+rVV10 left them after a search in PBEsol, and corrected for its size, with r²SCAN+rVV10's changes of energy in a larger supercell of 114 atoms at four k-points", "program": "Our DFT code, after the semilocal runs in VASP 6.6.1, with our own scripts for the search, the relaxations and the size correction", "known_error": "As it's run here, 22 levels of single acceptors were 0.12 eV from measured ones on average, or 29% of their mean depth. It gave no value for 2 more, which may be the harder ones. The tests of the method as it's run here weren't blind: the calculation, and our rules for which values count, were refined after results on those cases had been seen, though nothing was fitted to them."}, "values": {"host_band_gap_eV": 1.59, "stable_charges": [0, -1, -2, -3], "transition_levels": [{"charges": "0/-1", "rests_on": "a hydrogen-like model with r²SCAN's band mass", "above_valence_band_eV": 0.09, "below_conduction_band_eV": 1.5, "kind": "shallow acceptor"}, {"charges": "-1/-2", "above_valence_band_eV": 0.73, "below_conduction_band_eV": 0.86}, {"charges": "-2/-3", "above_valence_band_eV": 1.23, "below_conduction_band_eV": 0.36}]}}, "DD-RSH-CAM": {"method": {"name": "DD-RSH-CAM supercell at one k-point, with the atoms relaxed from where r²SCAN+rVV10 left them after a search in PBEsol, and corrected for its size, with r²SCAN+rVV10's changes of energy in a larger supercell of 114 atoms at four k-points", "program": "Our DFT code, after the semilocal runs in VASP 6.6.1, with our own scripts for the search, the relaxations and the size correction", "known_error": "As it's run here, 20 levels of single acceptors were 0.53 eV from measured ones on average, or 122% of their mean depth, and mostly too deep. We count that as a miss. It gave no value for 4 more, which may be the harder ones. The tests of the method as it's run here weren't blind: the calculation, and our rules for which values count, were refined after results on those cases had been seen, though nothing was fitted to them."}, "values": {"host_band_gap_eV": 1.62, "stable_charges": [0, -1, -2, -3], "transition_levels": [{"charges": "0/-1", "rests_on": "a hydrogen-like model with r²SCAN's band mass", "above_valence_band_eV": 0.09, "below_conduction_band_eV": 1.52, "kind": "shallow acceptor"}, {"charges": "-1/-2", "above_valence_band_eV": 0.78, "below_conduction_band_eV": 0.84}, {"charges": "-2/-3", "above_valence_band_eV": 1.28, "below_conduction_band_eV": 0.34}]}}}, "agreement": "The functionals r²SCAN+rVV10, HSE06 and DD-RSH-CAM agree that this defect can turn negative (an acceptor level), and that it is stable at a charge of 0, −1, −2 and −3. A level counts here however deep it is, and needn't dope the crystal. Of the levels that can be compared, (−1/−2) differs most: r²SCAN+rVV10, HSE06 and DD-RSH-CAM put it 54%, 46% and 48% of the way up their gaps, and differ by 8% of the gap. These results aren't independent: the hybrids start from r²SCAN+rVV10's structures and spins, or from each other's, and try no other charge, and r²SCAN+rVV10 takes HSE06's band edges.", "formation_energy_from_the_elements_in_mid_gap": {"about": "The guest comes from its element at 0 K, and any atom that it replaces returns to its own, so no compound limits their chemical potentials. The Fermi level is in the middle of HSE06's gap, and each method has its own lowest charge there. The elements have r²SCAN's structures and magnetic orders in each method, but for weak moments and moves worth under 0.05 eV, and any change that r²SCAN found in a larger supercell is added in each. Unless it's noted otherwise, the r²SCAN and rev-vdW-DF2 values are VASP's, shifted by our DFT code's difference from it on single points in r²SCAN. The HSE06 value comes from the same code and supercells as its levels, with no dispersion forces. The rev-vdW-DF2 value comes from single points in VASP on r²SCAN's structures and spins, at each charge within 0.5 eV of the lowest in r²SCAN. HSE06's and rev-vdW-DF2's formation energies haven't been checked against measurements. The charge in mid-gap is −1 in r²SCAN+rVV10, −2 in HSE06, −1 in rev-vdW-DF2. HSE06's value rests on elemental Sc and W, and a hybrid is poorly suited to a metal with partly filled d bands.", "r²SCAN+rVV10": {"program": "VASP, shifted towards our DFT code", "charge": -1, "energy_eV": -0.81}, "HSE06": {"program": "our DFT code", "charge": -2, "energy_eV": -0.72, "by_charge_with_fermi_level_at_valence_band_top_eV": {"−1": 0.14, "−2": 0.87, "−3": 2.1}}, "rev-vdW-DF2": {"program": "VASP, shifted towards our DFT code", "charge": -1, "energy_eV": -0.7}, "agreement": {"on_the_sign": "they agree", "spread_eV": 0.11, "spread_as_percent_of_the_mean_size": 15}}, "explaining_quantities": {"about": "These are for the first supercell, and the charges that came out stable, except those whose energy is only an estimate. Each functional relaxes from the last one's structure, and stops once it's predicted to gain under 8 meV more (16 in r²SCAN, after its first step), so distances may be a few hundredths of an Å off its own minimum, or still the last one's. One k-point can split bonds that should be equal, by as much as 6% for a soft centre in a narrow gap, and so a splitting of that size doesn't show a real distortion. A guest's move off its site may be false too. Orbitals are Kohn–Sham ones at the supercell's one k-point, which misses the band edges, and count from that functional's own valence-band top with no correction for the cell's charge, so they aren't transition levels. The nearest atoms needn't all be bonded.", "host_band_edges_on_r²SCAN+rVV10's_structure_with_the_mean_potentials_aligned": {"r²SCAN+rVV10": {"valence_band_top_eV": 0.0, "conduction_band_bottom_eV": 1.15}, "HSE06": {"valence_band_top_eV": -0.25, "conduction_band_bottom_eV": 1.33}}, "host_static_permittivity_in_r²SCAN_principal_values": [5.4, 13.3, 13.3], "r²SCAN+rVV10": {"moments_and_shares": "within VASP's atomic spheres", "nearest_atoms_of_the_replaced_atom_Å": {"S": [2.4, 2.4, 2.41, 2.41, 2.41, 2.41]}, "by_charge": {"-1": {"no_atom_moved_in_this_functional": true, "nearest_atoms_Å": {"S": [2.47, 2.47, 2.49, 2.49, 2.49, 2.49]}, "guest_off_its_site_Å": 0.01, "largest_move_of_a_host_atom_Å": 0.1, "the_cell's_moment_μB": 0, "highest_filled_orbital": {"eV": -0.01, "percent_on_the_guest": 7}, "lowest_empty_orbital": {"eV": 0.42, "percent_on_the_guest": 9}}, "-2": {"no_atom_moved_in_this_functional": true, "nearest_atoms_Å": {"S": [2.47, 2.47, 2.49, 2.49, 2.49, 2.49]}, "guest_off_its_site_Å": 0.01, "largest_move_of_a_host_atom_Å": 0.09, "the_cell's_moment_μB": 1, "moment_on_the_guest_μB": 0.07, "highest_filled_orbital": {"eV": 0.6, "percent_on_the_guest": 9}, "lowest_empty_orbital": {"eV": 0.82, "percent_on_the_guest": 9}}, "-3": {"no_atom_moved_in_this_functional": true, "nearest_atoms_Å": {"S": [2.47, 2.47, 2.48, 2.49, 2.49, 2.49]}, "guest_off_its_site_Å": 0.01, "largest_move_of_a_host_atom_Å": 0.08, "the_cell's_moment_μB": 0, "highest_filled_orbital": {"eV": 0.96, "percent_on_the_guest": 9}, "lowest_empty_orbital": {"eV": 1.4, "percent_on_the_guest": 0}}}}, "HSE06": {"moments_and_shares": "Hirshfeld's and Voronoi's, in our DFT code", "nearest_atoms_of_the_replaced_atom_Å": {"S": [2.39, 2.39, 2.4, 2.4, 2.4, 2.4]}, "by_charge": {"-1": {"no_atom_moved_in_this_functional": true, "nearest_atoms_Å": {"S": [2.46, 2.46, 2.48, 2.48, 2.48, 2.48]}, "guest_off_its_site_Å": 0.01, "largest_move_of_a_host_atom_Å": 0.1, "the_cell's_moment_μB": 0, "highest_filled_orbital": {"eV": -0.08, "percent_on_the_guest": 7}, "lowest_empty_orbital": {"eV": 0.74, "percent_on_the_guest": 8}}, "-2": {"no_atom_moved_in_this_functional": true, "nearest_atoms_Å": {"S": [2.46, 2.46, 2.48, 2.48, 2.48, 2.48]}, "guest_off_its_site_Å": 0.01, "largest_move_of_a_host_atom_Å": 0.09, "the_cell's_moment_μB": 1, "moment_on_the_guest_μB": 0.08, "highest_filled_orbital": {"eV": 0.61, "percent_on_the_guest": 8}, "lowest_empty_orbital": {"eV": 1.21, "percent_on_the_guest": 8}}, "-3": {"no_atom_moved_in_this_functional": true, "nearest_atoms_Å": {"S": [2.47, 2.47, 2.48, 2.48, 2.48, 2.48]}, "guest_off_its_site_Å": 0.01, "largest_move_of_a_host_atom_Å": 0.08, "the_cell's_moment_μB": 0, "highest_filled_orbital": {"eV": 1.04, "percent_on_the_guest": 8}, "lowest_empty_orbital": {"eV": 1.77, "percent_on_the_guest": 0}}}}, "DD-RSH-CAM": {"moments_and_shares": "Hirshfeld's and Voronoi's, in our DFT code", "nearest_atoms_of_the_replaced_atom_Å": {"S": [2.39, 2.39, 2.4, 2.4, 2.4, 2.4]}, "by_charge": {"-1": {"nearest_atoms_Å": {"S": [2.47, 2.47, 2.48, 2.48, 2.49, 2.49]}, "guest_off_its_site_Å": 0.01, "largest_move_of_a_host_atom_Å": 0.1, "the_cell's_moment_μB": 0, "highest_filled_orbital": {"eV": -0.05, "percent_on_the_guest": 7}, "lowest_empty_orbital": {"eV": 0.81, "percent_on_the_guest": 8}}, "-2": {"nearest_atoms_Å": {"S": [2.47, 2.47, 2.48, 2.48, 2.49, 2.49]}, "guest_off_its_site_Å": 0.01, "largest_move_of_a_host_atom_Å": 0.09, "the_cell's_moment_μB": 1, "moment_on_the_guest_μB": 0.08, "highest_filled_orbital": {"eV": 0.61, "percent_on_the_guest": 8}, "lowest_empty_orbital": {"eV": 1.25, "percent_on_the_guest": 8}}, "-3": {"nearest_atoms_Å": {"S": [2.47, 2.47, 2.48, 2.48, 2.48, 2.49]}, "guest_off_its_site_Å": 0.01, "largest_move_of_a_host_atom_Å": 0.09, "the_cell's_moment_μB": 0, "highest_filled_orbital": {"eV": 1.01, "percent_on_the_guest": 8}, "lowest_empty_orbital": {"eV": 1.85, "percent_on_the_guest": 0}}}}}, "structure": {"host": {"relaxed_in": "r²SCAN+rVV10", "relaxed_by": "our DFT code", "cell": {"a": 3.17, "c": 12.494}, "sites": [["W", "2c", "1/3", "2/3", 0.25], ["S", "4f", "1/3", "2/3", 0.6249]], "starting_structure": "a measured one from the Crystallography Open Database"}, "defect_in_r²SCAN+rVV10": {"supercell_vectors_Å": [[9.511, 0.0, 0.0], [4.756, 8.237, 0.0], [0.0, 0.0, 12.494]], "the_16_nearest_atoms_from_the_guest_by_charge_Å": {"-1": [["S", -1.65, -0.95, 1.57], ["S", -1.65, -0.95, -1.57], ["S", 1.68, -0.96, 1.56], ["S", 1.68, -0.95, -1.56], ["S", 0.01, 1.94, 1.56], ["S", 0.01, 1.94, -1.56], ["W", -3.19, -0.01, 0.0], ["W", -1.61, -2.76, 0.0], ["W", 3.2, -0.01, 0.0], ["W", 1.59, 2.79, 0.0], ["W", 1.64, -2.76, 0.0], ["W", -1.57, 2.8, 0.0], ["S", 0.02, -3.64, 1.54], ["S", 0.02, -3.64, -1.54], ["S", -3.15, 1.84, 1.54], ["S", -3.15, 1.84, -1.55]], "-2": [["S", -1.65, -0.95, 1.58], ["S", -1.65, -0.94, -1.58], ["S", 1.67, -0.95, 1.58], ["S", 1.67, -0.95, -1.58], ["S", 0.01, 1.93, 1.57], ["S", 0.01, 1.93, -1.57], ["W", -1.61, -2.76, 0.0], ["W", -3.2, -0.01, 0.0], ["W", 1.63, -2.75, 0.0], ["W", -1.57, 2.79, 0.0], ["W", 3.21, -0.01, 0.0], ["W", 1.59, 2.79, 0.0], ["S", 0.02, -3.64, 1.54], ["S", 0.02, -3.64, -1.54], ["S", -3.15, 1.84, 1.54], ["S", -3.15, 1.84, -1.55]], "-3": [["S", -1.64, -0.94, 1.59], ["S", -1.64, -0.94, -1.59], ["S", 1.66, -0.94, -1.59], ["S", 1.67, -0.94, 1.59], ["S", 0.01, 1.92, 1.59], ["S", 0.01, 1.92, -1.59], ["W", 1.62, -2.75, 0.0], ["W", -1.61, -2.76, 0.0], ["W", -1.57, 2.78, 0.0], ["W", -3.2, -0.01, 0.0], ["W", 1.59, 2.79, 0.0], ["W", 3.21, -0.01, 0.0], ["S", 0.02, -3.64, -1.54], ["S", 0.02, -3.64, 1.55], ["S", -3.15, 1.84, 1.54], ["S", -3.15, 1.84, -1.55]]}}}, "notes": {"on all the methods": ["Charges from +1 to −3 were calculated, in a supercell of 54 atoms whose images lie 9.5 Å apart. There, at one mean-value k-point, away from Γ, VASP relaxed 42 defect structures with PBEsol, and then, with r²SCAN+rVV10, the best at each charge that the defect held. A relaxation stops, often at its first step in the second functional, once it is predicted to gain under 4 meV more in the first or 8 meV in the second (16 after its first step), and that gain is counted. One that runs out of steps may have up to 50 meV left. The size correction (after Kumagai and Oba) uses a static permittivity of 5.4 to 13.3 by axis. That correction takes the crystal as uniform, and served for the search's comparisons of sites, structures and spins in PBEsol and r²SCAN+rVV10, and for relaxation energies. For the formation energies and levels it was then replaced, in each functional and supercell, by a like correction for a Gaussian charge in a stack of dielectric slabs, one for each layer, with 0.8 Å of vacuum between them and the same overall permittivities. That includes a dipole across the nearest gap between layers, whose size was matched to the far atoms' potentials. None of the tests against measurements used the slabs. Of the structures in PBEsol, 20 began from random distortions, at charges of +1, 0, −1, −2 and −3. Where PBEsol left other forms near the best there, the lowest few were relaxed in r²SCAN+rVV10 too. That stage found no clearly lower state that is counted.", "Only the nearest neighbours are listed, so longer bonds may be left out.", "Every value leaves out spin–orbit coupling, which in r²SCAN+rVV10 narrows the host's gap by 0.05 eV (4%).", "The host was relaxed with its symmetry kept. On a coarser k-mesh that both codes took, VASP's gap with the supercell's PAW files differs from our DFT code's in HSE06 by +0.033 eV (+2.1%), and in DD-RSH-CAM by +0.042 eV (+2.6%). The conduction-band bottom is set by our DFT code's gap, so depths below it from VASP's cells would change by as much against VASP's own.", "DD-RSH-CAM's share of exact exchange comes from the electronic permittivity in r²SCAN, and wasn't made self-consistent. Fitted to the screening in the random-phase approximation on r²SCAN's bands, its inverse range is 1.40 Å⁻¹.", "The search can still miss a lower structure. In 91 settled defects of a random sample, twelve further random starting structures at each charge that they held lowered the least energy at some Fermi level by over 0.1 eV in 11, in r²SCAN's first supercell. The median of those falls was 0.4 eV (17% of the gap), and the largest 1.9 eV. Counting unstable charges too, 27 of 424 states fell by over 0.1 eV. This record's values include no such further random structures.", "To scale any error here, 0.1 eV is 6.3% of this crystal's gap in HSE06. The tests and other runs of ours that the methods' notes cite mostly used earlier builds of the programs."], "on r²SCAN+rVV10": ["Aligned by the mean electrostatic potential, HSE06's valence-band top lies 0.25 eV below r²SCAN+rVV10's, and its conduction-band bottom 0.19 eV above r²SCAN+rVV10's, whose gap is 1.15 eV with the supercell's settings. Unless it is said below, a deep level stays put while those edges move, so its depth changes by that edge's shift.", "With r²SCAN+rVV10, VASP also relaxed the states that are stable or nearly so in a larger supercell, of 114 atoms whose images lie 13.8 Å apart, and corrected them likewise. That changed their energies by −0.10 eV at 0, −0.16 eV at −1, −0.11 eV at −2 and −0.08 eV at −3. In that cell they and the perfect crystal were last relaxed with four k-points in place of one, which by itself changed their energies by up to 0.02 eV. But at 0 the run with four can't be used, as it didn't finish, moved the far atoms too or brought one of the defect's levels into a band. So the energy there is less sure, and takes that change from the nearest charge that has its own. The results include those changes, while the structures are the first cell's. Any other charge takes the change of the nearest one that was repeated. Counting from the valence-band top, the first cell alone gave (0/−1) at 0.13 eV; (−1/−2) at 0.81 eV; (−2/−3) at 1.33 eV. A still larger cell might move the formation energy by up to as much again, either way.", "The level (0/−1) is shallow: no deeper state of its hole was found by a search that began in PBEsol, and a hydrogen-like model with a calculated band mass of 0.67 free-electron masses binds it by roughly 0.094 eV.", "At a charge of −1, it has 6 S at 2.47 to 2.49 Å, where W had 6 S at 2.41 Å. At a charge of −2, with one unpaired electron and 79% of the atoms' spin on six W and one Sc, it has 6 S at 2.48 Å, where W had 6 S at 2.41 Å. At a charge of −3, it has 6 S at 2.48 Å, where W had 6 S at 2.41 Å.", "Each layer's mean position in its plane was held, since in a supercell one defect can make whole layers slide, as it couldn't in a large crystal. Where Sc has a partly filled d or f shell, its levels are less sure, since r²SCAN misplaces such a shell. That near the conduction-band bottom, and at so high a charge, (−2/−3) may not lie in the gap at all, given the error of the correction for the cell's size.", "With the Fermi level at the valence-band top, the formation energy is 3.21 eV at a charge of +1. By these runs that charge is never stable, and in a larger cell the defect may not keep it.", "The chemical potentials rest on energies at 0 K in r²SCAN+rVV10, by our DFT code, of the elements, the host and any competing phases, each relaxed within its symmetry and searched for lower magnetic states in small cells. Those phases were picked from lists of known and predicted crystals by earlier calculations and learned potentials' estimates, so one may have been missed. Unmeasured cells that seem to be only the host with a little of the guest weren't counted."], "on HSE06": ["Our DFT code then relaxed the perfect cell and seven of the defect's structures in HSE06, on the same lattice but without dispersion forces. The perfect cell's atoms moved by up to 0.01 Å, which gained 0.04 eV, and the defect's structures were given the same moves beforehand. The valence-band top and the gap of 1.59 eV are HSE06's by our DFT code for the crystal's own cell, whose atoms were relaxed likewise, but on a k-mesh and with its symmetry kept. That widened the gap by 0.01 eV.", "At each structure's end our DFT code searched for a lower electronic state, with the net spin free. The atoms were held in that search, so it can miss a state that is lower only once they have moved. For the states that count it found none more than 0.03 eV lower.", "With r²SCAN+rVV10, VASP also relaxed the states that are stable or nearly so in a larger supercell, of 114 atoms whose images lie 13.8 Å apart, and corrected them likewise. That changed their energies by −0.10 eV at 0, −0.16 eV at −1, −0.11 eV at −2 and −0.08 eV at −3. In that cell they and the perfect crystal were last relaxed with four k-points in place of one, which by itself changed their energies by up to 0.02 eV. But at 0 the run with four can't be used, as it didn't finish, moved the far atoms too or brought one of the defect's levels into a band. So the energy there is less sure, and takes that change from the nearest charge that has its own. HSE06 wasn't run in that cell, and its energies at those charges are given the same changes. Any other charge takes the change of the nearest one that was repeated.", "As the Fermi level rises through the gap, the defect's charge goes from 0 to −1, then −2, then −3. (0/−1) is shallow: no deeper state of its hole was found, and a hydrogen-like model with a calculated band mass of 0.67 free-electron masses binds it by roughly 0.094 eV. (−1/−2) lies 0.73 eV above the valence-band top and 0.86 eV below the conduction-band bottom. (−2/−3) lies 1.23 eV above the valence-band top and 0.36 eV below the conduction-band bottom. No positive state was found to be stable in the gap (though the crossing (+1/−1) lies only 0.25 eV inside the valence band).", "Counting from the valence-band top, the study from r²SCAN+rVV10's energies, in HSE06's gap of 1.58 eV on r²SCAN's structure, has (0/−1) shallow, about 0.094 eV from the valence-band top by a hydrogen-like model; (−1/−2) at 0.86 eV; (−2/−3) at 1.35 eV.", "At a charge of −1, it has 6 S at 2.48 Å, where W had 6 S at 2.40 Å. At a charge of −2, with one unpaired electron and 66% of the atoms' spin on six W and one Sc, it has 6 S at 2.48 Å, where W had 6 S at 2.40 Å. At a charge of −3, it has 6 S at 2.48 Å, where W had 6 S at 2.40 Å.", "The defect's own relaxation in HSE06 gained 0.01 eV at +1, 0.00 eV at 0, 0.00 eV at −1, 0.00 eV at −2 and 0.00 eV at −3.", "Each layer's mean position in its plane was held, since in a supercell one defect can make whole layers slide, as it couldn't in a large crystal. Where Sc has a partly filled d or f shell, its levels are less sure, since its starting structures and spins come from semilocal functionals, and a hybrid too can misplace such a shell.", "A shallow level's depth isn't the hybrid's own, since the model takes the mass and permittivity that the study in r²SCAN used."], "on DD-RSH-CAM": ["Our DFT code then relaxed the perfect cell and seven of the defect's structures in DD-RSH-CAM, on the same lattice but without dispersion forces. The perfect cell's atoms moved by up to 0.01 Å, which gained 0.03 eV, and the defect's structures were given the same moves beforehand. The valence-band top and the gap of 1.62 eV are DD-RSH-CAM's by our DFT code for the crystal's own cell, whose atoms were relaxed likewise, but on a k-mesh and with its symmetry kept. That widened the gap by 0.01 eV. DD-RSH-CAM's share of exact exchange falls from 100% at short range to 9% at long range, which is the inverse of the crystal's electronic permittivity, and is half way between at 0.3 Å. Where a band edge is made of d levels whose shell isn't full, DD-RSH-CAM's gap can be far too wide: by 1 to 3 eV in the monoxides from MnO to NiO (Liu et al., 2020, J. Phys.: Condens. Matter 32, 015502). In our tests it is 0.7 eV too wide in TiO₂, whose shell is empty, and in LiCoO₂, whose cobalt has no moment, it is 6.5 eV where HSE06 gives 4.2.", "At each structure's end our DFT code searched for a lower electronic state, with the net spin free. The atoms were held in that search, so it can miss a state that is lower only once they have moved. For the states that count it found none more than 0.03 eV lower.", "With r²SCAN+rVV10, VASP also relaxed the states that are stable or nearly so in a larger supercell, of 114 atoms whose images lie 13.8 Å apart, and corrected them likewise. That changed their energies by −0.10 eV at 0, −0.16 eV at −1, −0.11 eV at −2 and −0.08 eV at −3. In that cell they and the perfect crystal were last relaxed with four k-points in place of one, which by itself changed their energies by up to 0.02 eV. But at 0 the run with four can't be used, as it didn't finish, moved the far atoms too or brought one of the defect's levels into a band. So the energy there is less sure, and takes that change from the nearest charge that has its own. DD-RSH-CAM wasn't run in that cell, and its energies at those charges are given the same changes. Any other charge takes the change of the nearest one that was repeated.", "As the Fermi level rises through the gap, the defect's charge goes from 0 to −1, then −2, then −3. (0/−1) is shallow: no deeper state of its hole was found, and a hydrogen-like model with a calculated band mass of 0.67 free-electron masses binds it by roughly 0.094 eV. (−1/−2) lies 0.78 eV above the valence-band top and 0.84 eV below the conduction-band bottom. (−2/−3) lies 1.28 eV above the valence-band top and 0.34 eV below the conduction-band bottom. No positive state was found to be stable in the gap (though the crossing (+1/−1) lies only 0.19 eV inside the valence band).", "Counting from the valence-band top, the study from r²SCAN+rVV10's energies, in HSE06's gap of 1.6 eV, has (0/−1) shallow, about 0.094 eV from the valence-band top by a hydrogen-like model; (−1/−2) at 0.86 eV; (−2/−3) at 1.35 eV. That puts (−1/−2) 0.72 eV and (−2/−3) 0.23 eV below HSE06's conduction-band bottom.", "At a charge of −1, it has 6 S at 2.48 Å, where W had 6 S at 2.40 Å. At a charge of −2, with one unpaired electron and 66% of the atoms' spin on six W and one Sc, it has 6 S at 2.48 Å, where W had 6 S at 2.40 Å. At a charge of −3, it has 6 S at 2.48 Å, where W had 6 S at 2.40 Å.", "The defect's own relaxation in DD-RSH-CAM gained 0.01 eV at +1, 0.01 eV at 0, 0.01 eV at −1, 0.00 eV at −2 and 0.00 eV at −3.", "Each layer's mean position in its plane was held, since in a supercell one defect can make whole layers slide, as it couldn't in a large crystal. Where Sc has a partly filled d or f shell, its levels are less sure, since its starting structures and spins come from semilocal functionals, and a hybrid too can misplace such a shell.", "A shallow level's depth isn't the hybrid's own, since the model takes the mass and permittivity that the study in r²SCAN used."]}, "run_times": ["HSE06 single point, with a search for lower states, in our DFT code (54 atoms): 169 s on 8 vCPUs (AMD EPYC).", "HSE06 relaxation, with a search for lower states, in our DFT code (54 atoms): 97 s on 8 vCPUs (AMD EPYC).", "HSE06 band edges of the host in our DFT code (6 atoms): 5 s on 16 vCPUs (AMD EPYC).", "HSE06 relaxation of the host's own cell in our DFT code (6 atoms): 15 s on 8 vCPUs (AMD EPYC).", "HSE06 band edges of the host in our DFT code (6 atoms): 19 s on 8 vCPUs (AMD EPYC).", "HSE06 relaxation, with a search for lower states, in our DFT code, 7 runs (54 atoms): 18 to 55 s each on one H200.", "DD-RSH-CAM single point, with a search for lower states, in our DFT code (54 atoms): 373 s on 8 vCPUs (AMD EPYC).", "DD-RSH-CAM relaxation, with a search for lower states, in our DFT code (54 atoms): 121 s on 8 vCPUs (AMD EPYC).", "DD-RSH-CAM band edges of the host in our DFT code (6 atoms): 8 s on 16 vCPUs (AMD EPYC).", "DD-RSH-CAM relaxation of the host's own cell in our DFT code (6 atoms): 13 s on 8 vCPUs (AMD EPYC).", "DD-RSH-CAM band edges of the host in our DFT code (6 atoms): 12 s on 8 vCPUs (AMD EPYC).", "DD-RSH-CAM relaxation, with a search for lower states, in our DFT code, 7 runs (54 atoms): 24 to 66 s each on one H200.", "HSE06 single point of a reference in our DFT code, 2 runs (1 to 2 atoms): 14 to 29 s each on 8 vCPUs (AMD EPYC, Intel Xeon).", "r²SCAN+rVV10 single point, with a search for lower states, in our DFT code, 4 runs (54 atoms): 24 to 224 s each on 8 vCPUs (AMD EPYC, Intel Xeon).", "r²SCAN+rVV10 single point of a reference in our DFT code, 2 runs (1 to 2 atoms): 5 to 11 s each on 8 vCPUs (Intel Xeon).", "G₀W₀ of the host in our DFT code (6 atoms): 26 s on 16 vCPUs (Intel Xeon).", "G₀W₀ of a doped supercell in our DFT code, 2 runs (54 atoms): 65 to 180 s each on 16 vCPUs (Intel Xeon)."]}